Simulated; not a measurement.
{"series": "Loss of Cl from MCl3(OSiH3) as a radical, in the gas", "what_changes": "the central atom, M", "about": "These values are gathered from the members' own records, and the series may have further members that aren't given here. A pair of members is compared in the methods that have both. The methods disagree on it if two put it in opposite orders, each by more than any stated margin, and it's otherwise too close to tell if one is within that margin. Signs are counted likewise. A percentage is null where the mean size is within the margin. Agreement between methods doesn't show that they're right.", "quantities": [{"quantity": "the reaction's enthalpy at 298 K, in kJ/mol", "methods_and_checks": [{"for": ["TiCl3(OSiH3)", "ZrCl3(OSiH3)", "HfCl3(OSiH3)"], "about": "Single points, in Gaussian bases, on PBE0-D3(BJ) structures, with shared vibrational and spin–orbit terms. CCSD(T) is in a triple-zeta basis, with MP2's correction to quadruple zeta. A member may never have been made. The check that follows covers only the members that are marked as within it. On 30 measured transition metals' bond enthalpies (nearly all to F, Cl or methyl, and none of them to Zr or Hf), ωB97M-V is off by a mean of 18 kJ/mol (4.8%), and passes the marks that were set beforehand."}, {"for": ["SiCl3(OSiH3)", "GeCl3(OSiH3)", "SnCl3(OSiH3)"], "about": "Single points, in Gaussian bases, on PBE0-D3(BJ) structures, with shared vibrational and spin–orbit terms. CCSD(T) is in a triple-zeta basis, with MP2's correction to quadruple zeta. A member may never have been made. The check that follows covers only the members that are marked as within it. On 36 measured main-group bond enthalpies (nearly all to H, halogens or alkyls, and none of them to Ga or In), ωB97M-V is off by a mean of 10 kJ/mol (3.1%), and passes the marks that were set beforehand."}], "members": [{"member": "TiCl3(OSiH3)", "note": "It's within the check.", "ωB97M-V": 366.3, "PBE0-D3(BJ)": 382.0, "r²SCAN-D4": 415.4, "ωB97M(2)": 388.0, "CCSD(T)": 385.0}, {"member": "ZrCl3(OSiH3)", "ωB97M-V": 483.6, "PBE0-D3(BJ)": 482.1, "r²SCAN-D4": 488.5, "ωB97M(2)": 482.2, "CCSD(T)": 478.8}, {"member": "HfCl3(OSiH3)", "ωB97M-V": 510.4, "PBE0-D3(BJ)": 504.9, "r²SCAN-D4": 509.6, "ωB97M(2)": 507.9, "CCSD(T)": 507.4}, {"member": "SiCl3(OSiH3)", "note": "It's within the check.", "ωB97M-V": 476.7, "PBE0-D3(BJ)": 457.5, "r²SCAN-D4": 455.8, "ωB97M(2)": 471.5, "CCSD(T)": 466.1}, {"member": "GeCl3(OSiH3)", "note": "It's within the check.", "ωB97M-V": 377.5, "PBE0-D3(BJ)": 372.9, "r²SCAN-D4": 369.5, "ωB97M(2)": 383.7, "CCSD(T)": 381.7}, {"member": "SnCl3(OSiH3)", "note": "It's within the check.", "ωB97M-V": 353.9, "PBE0-D3(BJ)": 346.5, "r²SCAN-D4": 344.2, "ωB97M(2)": 356.3, "CCSD(T)": 351.4}], "agreement": {"margin": 4.0, "all methods": {"on_each_member's_sign": {"agree": 6, "disagree": 0}, "on_each_pair's_order": {"agree": 14, "disagree": 1}}, "PBE0-D3(BJ) against ωB97M-V": {"on_each_member's_sign": {"agree": 6, "disagree": 0}, "on_each_pair's_order": {"agree": 14, "disagree": 1}, "mean_difference": -3.75, "mean_absolute_difference_as_percent_of_the_mean_size": 2.1, "mean_absolute_difference_in_changes_between_members_as_percent_of_their_mean_size": 15.7}, "r²SCAN-D4 against ωB97M-V": {"on_each_member's_sign": {"agree": 6, "disagree": 0}, "on_each_pair's_order": {"agree": 14, "disagree": 1}, "mean_difference": 2.43, "mean_absolute_difference_as_percent_of_the_mean_size": 3.6, "mean_absolute_difference_in_changes_between_members_as_percent_of_their_mean_size": 32.5}, "ωB97M(2) against ωB97M-V": {"on_each_member's_sign": {"agree": 6, "disagree": 0}, "on_each_pair's_order": {"agree": 14, "disagree": 1}, "mean_difference": 3.53, "mean_absolute_difference_as_percent_of_the_mean_size": 1.5, "mean_absolute_difference_in_changes_between_members_as_percent_of_their_mean_size": 13.3}, "CCSD(T) against ωB97M-V": {"on_each_member's_sign": {"agree": 6, "disagree": 0}, "on_each_pair's_order": {"agree": 14, "disagree": 0, "too_close_to_tell": 1}, "mean_difference": 0.333, "mean_absolute_difference_as_percent_of_the_mean_size": 1.7, "mean_absolute_difference_in_changes_between_members_as_percent_of_their_mean_size": 14.1}}}, {"quantity": "the length of the bond that breaks, in Å", "methods_and_checks": ["Relaxed in PBE0-D3(BJ), in the DFT code. On 33 measured gas-phase bond lengths, PBE0-D3(BJ) is off by a mean of 0.009 Å (0.5%), and passes the marks that were set beforehand."], "members": [{"member": "TiCl3(OSiH3)", "PBE0-D3(BJ)": 2.181}, {"member": "ZrCl3(OSiH3)", "PBE0-D3(BJ)": 2.335}, {"member": "HfCl3(OSiH3)", "PBE0-D3(BJ)": 2.319}, {"member": "SiCl3(OSiH3)", "PBE0-D3(BJ)": 2.029}, {"member": "GeCl3(OSiH3)", "PBE0-D3(BJ)": 2.12}, {"member": "SnCl3(OSiH3)", "PBE0-D3(BJ)": 2.295}]}]}